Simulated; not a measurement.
{"formula": "TaIrGa", "space_group": "P-62m", "property": "orbital make-up of the electronic states", "method": {"name": "r²SCAN, with Löwdin's projections of the states", "program": "our DFT code", "known_error": "In our tests on 61 crystals, our DFT code and VASP agreed within 0.05 eV on a centre and 1 point on a share nine times in ten, but another choice of orbitals often changes a share by 10 to 60% of itself, and typically moves a centre by 0.1 eV, or by 0.3 for an early metal's d and 0.7 for a metal's p."}, "notes": ["Our DFT code projects the states on free atoms' orbitals, made orthogonal by Löwdin's method, and our own script averages over energy, so counts and shares are approximate.", "A shell's centre is the mean energy of the middle 80% of its filled states, over all its element's atoms, and its marks are the means around their 10% and 90% points. Its count includes its share of the bonds, so a formally empty shell has one too.", "Energies are from the Fermi level, and states are counted down to −12 eV, or −17 for Ta 5d, Ga 4s and Ga 4p. A shell may have gaps between its marks, so its centre is a mean and needn't be a level. Weight in a distant band can pull a mark far out, and the centre too.", "Densities of states are of both spins, and are converged to about 5%, except beside narrow peaks and in dips. Those at the Fermi level are averaged over about 0.1 eV, so beside a steep edge they take in its tail.", "The rest of the states lies in shells that aren't named, such as most elements' outer s, or in no orbital, as between the atoms. Most metals' empty p shells aren't projected on, so their neighbours' counts and shares take in part of that weight.", "These states are calculated without spin–orbit coupling, which would split Ir 5d and Ta 5d."], "values": {"filled_shells": {"Ta 5d": {"electrons_per_atom": 3.9, "centre_eV": -3.17, "lower_mark_eV": -6.6, "upper_mark_eV": -0.7}, "Ir 5d": {"electrons_per_atom": 7.9, "centre_eV": -3.85, "lower_mark_eV": -5.9, "upper_mark_eV": -1.8}, "Ga 4s": {"electrons_per_atom": 1.1, "centre_eV": -7.99, "lower_mark_eV": -10.3, "upper_mark_eV": -3.1}, "Ga 4p": {"electrons_per_atom": 2.4, "centre_eV": -4.26, "lower_mark_eV": -8.1, "upper_mark_eV": -1.2}}, "states_at_the_fermi_level_per_eV_per_atom": 0.35, "mean_states_per_eV_per_atom_in_ranges_from_the_fermi_level": {"−1.5 to 0 eV": 0.46, "−0.3 to 0 eV": 0.39, "0 to 0.3 eV": 0.28, "0 to 1.5 eV": 0.59}, "shares_at_the_fermi_level_percent": {"Ta 5d": 46, "Ir 5d": 29, "Ga 4p": 18, "Ga 4s": 1, "the rest": 7}, "states_at_the_fermi_level_per_eV_per_atom_of_its_element": {"Ta 5d": 0.48, "Ir 5d": 0.31, "Ga 4s": 0.007, "Ga 4p": 0.18}}, "structure": {"cell": {"a": 7.414, "c": 2.913}, "sites": [["Ta", "3f", 0.3671, 0, 0], ["Ir", "1a", 0, 0, 0], ["Ir", "2d", "1/3", "2/3", 0.5], ["Ga", "3g", 0.7062, 0, 0.5]], "relaxed_in": "r²SCAN", "starting_structure": "a calculated one from the Open Quantum Materials Database"}, "ground_state": {"method": "r²SCAN", "program": "our DFT code", "energy_above_hull_meV_per_atom": 0, "magnetic_order": "none"}, "notes_on_the_results": {"notes": ["Within 1.5 eV of the Fermi level the density of states, per eV and atom and averaged over about 0.1 eV, is highest (1.18) at +1.45 eV. Within 1.5 eV of the Fermi level it is lowest (0.22) at +0.35 eV."]}, "run_times": {"this_property": ["Our DFT code, r²SCAN single point with density of states (9 atoms, 432 k-points, 2,200-point k-mesh for the density of states): 80 s on 4 vCPUs (AMD EPYC)."]}}